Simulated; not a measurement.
{"formula": "HoBi2O4Cl", "space_group": "P4/mmm", "property": "refractive index and optical absorption", "method": {"name": "r²SCAN by independent particles, moved to HSE06's gap, without excitons, local fields, phonons or spin–orbit coupling", "program": "our DFT code"}, "notes": ["If p, d or f levels of Bi form a band edge, spin–orbit coupling mixes them, which can shrink the spread between polarisations. The 4f electrons of Ho are held in the core, so every transition from or to them is missing, and the real crystal can absorb light below these onsets.", "The onsets share the error of HSE06's gap. In our tests on 56 compounds of Tl, Pb or Bi, HSE06 without spin–orbit coupling missed the measured gap by 0.5 eV on average, and was usually too wide.", "The remaining notes are on the crystal's structure and ground state.", "Ho is calculated as trivalent, with its 4f electrons held in the core, so their moment and levels are left out. Its PAW file is pslibrary's, regenerated with an added f projector that was set by agreement with VASP.", "The gap in r²SCAN is typically 20 to 30% too narrow, by our tests.", "With spin–orbit coupling a gap in r²SCAN is usually too narrow, so it needn't be nearer the real one than the gap without.", "The ground state's values with spin–orbit coupling are our DFT code's without it, plus the changes that VASP finds in r²SCAN, since our DFT code can't add it with our PAW files that hold 4f electrons in the core."], "caution": "Some of these results are doubtful; see the notes after them.", "structure": {"cell": {"a": 3.848, "c": 8.965}, "sites": [["Ho", "1a", 0, 0, 0], ["Bi", "2h", 0.5, 0.5, 0.2766], ["O", "4i", 0, 0.5, 0.1523], ["Cl", "1b", 0, 0, 0.5]], "relaxed_in": "r²SCAN", "starting_structure": "a measured one from the Crystallography Open Database"}, "values": {"refractive_index_at_long_wavelengths": 2.22, "electronic_permittivity": 4.91, "refractive_index_at_589_nm": 2.3, "refractive_index_at_589_nm_by_polarisation": {"across c": 2.32, "along c": 2.25}, "birefringence_at_long_wavelengths": 0.08, "birefringence_at_589_nm": 0.073, "abbe_number": null, "onset_of_direct_absorption_at_1_per_μm_eV": 2.92, "onset_above_band_gap_eV": 0.49, "onset_of_direct_absorption_at_10_per_μm_eV": 4.63, "direct_absorption_at_589_nm_per_μm": 0, "efficiency_of_an_ideal_solar_cell_0.5_μm_thick_by_direct_absorption_percent": 4.4}, "ground_state": {"method": "r²SCAN", "program": "our DFT code", "energy_above_hull_meV_per_atom": 0, "magnetic_order_without_4f_moments": "none"}, "notes_on_the_results": {"notes": ["Every transition is moved up by 0.63 eV, which makes the least direct gap 2.78 eV, as in HSE06. The band gap in HSE06 is 2.43 eV, and without phonons nothing is absorbed between the two.", "The transition across r²SCAN's least direct gap, at Γ, is allowed: its Kane energy 2|p|²/m is 1.04 eV, as a mean over polarisations (0.00 across c and 3.1 along c).", "Some polarisation reaches 1 per μm at 2.80 eV, and at 3.37 eV all of them do, a spread of 0.57 eV. By axis, it is first reached at 3.37 eV across c and 2.80 eV along c.", "Up to 10 eV, the mean ε₂, smoothed, has a peak of 10 at 7.1 eV.", "The mean index rises by 0.0694 from 656 to 486 nm, for an Abbe number of 18.7, which doesn't count, since with phonons the crystal would absorb some of that light across its indirect gap.", "Sunlight (AM1.5G) offers 7.1 mA/cm² above the band gap of 2.43 eV, of which a film 500 nm thick on a mirror, with no reflection at its front, absorbs 2.3 by direct transitions. With only the radiative loss of a perfect absorber with that gap, a film's efficiency would be 4.4%. With so indirect a gap a real film also absorbs with a phonon's help, as silicon does, and could be far more efficient.", "Spin–orbit coupling, which is left out, narrows the least direct gap by an estimated 0.15 eV, and may move the onsets by as much.", "The remaining notes are on the crystal's structure and ground state.", "The ground state's band edges weren't searched for again with spin–orbit coupling, so its gap with that may be too wide."], "on_the_method": {"known_error": "We have no test with 4f electrons held in the core, and in our tests on 54 other crystals with direct gaps over 1.2 eV, it missed the refractive index measured below the gap by 3% on average."}}, "run_times": {"this_property": ["Our DFT code, HSE06 single point with band energies (8 atoms, 72 k-points, bands at 3 k-points): 1.9 min on 16 vCPUs (Intel Xeon).", "Our DFT code, r²SCAN single point with independent-particle optics, 2 runs (8 atoms, 128 k-points): 8 s (1 k-point for the optics, 18 empty bands) and 55 s (33 empty bands) on 4 vCPUs (AMD EPYC).", "Together these used 34 vCPU-minutes."]}}